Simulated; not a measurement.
{"formula": "ScTiRu2", "space_group": "Fm-3m", "property": "surface energy and work function", "of": {"face": "(1 1 1)", "terminations": ["half a plane of Ru, with Ti at 0.90 Å beneath it as cut", "half a plane of Ru, with Sc at 0.90 Å beneath it as cut"]}, "method": {"name": "r²SCAN on a slab", "program": "dft", "known_error": "In our r²SCAN tests, work functions were 0.2 eV too low on average and up to 0.7 (37 faces of 16 crystals), and five elements' mean surface energies within 21% of measurement; compounds' are untested."}, "notes": ["The surface stress is rough: in our test on one face of a metal, it went from 0.8 to 1.9 N/m with the mesh and the thickness.", "The cut leaves half of one plane on each side, and a face that ends in a whole plane can have very different values.", "The cut breaks 17.7 Ru–Ru (3.12 Å), 17.7 Sc–Ru (2.71 Å), 17.7 Sc–Ti (3.12 Å) and 17.7 Ti–Ru (2.71 Å) bonds per nm², for the two new faces together.", "The slab's two sides differ, so its energy and stress are their means, and any pair of numbers is in the order of the terminations.", "The slab is bare and stoichiometric. A learned potential (PET-OMat) chose its cut and starting positions, from which r²SCAN relaxed it, with its middle held. A reconstruction may have been missed, and no other thickness was tried."], "structure": {"cell": {"a": 6.248}, "sites": [["Sc", "4a", 0, 0, 0], ["Ti", "4b", 0.5, 0.5, 0.5], ["Ru", "8c", 0.25, 0.25, 0.25]], "relaxed_in": "r²SCAN", "starting_structure": "a calculated one from the Materials Project", "slab": {"atoms": 32, "thickness_A": 14.4, "surface_cell": {"a": 4.42, "b": 7.65, "gamma": 90.0}}}, "values": {"mean_surface_energy_J_per_m2": 2.57, "work_function_eV": [3.96, 3.59], "mean_tensile_surface_stress_averaged_over_directions_N_per_m": 2.0, "outer_atoms_move_out_from_slab_middle_A": [{"Ru": -0.26}, {"Ru": -0.39}]}, "ground_state": {"method": "r²SCAN", "program": "dft", "energy_above_hull_meV_per_atom": 23, "magnetic_order": "none"}, "notes_on_the_results": {"notes": ["Another cut of this face gives 2.58 J/m², as the mean of its two sides.", "Another cut of this face gives 2.65 J/m².", "The remaining notes are on the crystal's structure and ground state.", "The crystal lies 23 meV per atom above another structure of this formula, one from OQMD in space group P4/mmm."]}, "run_times": {"this_property": ["The learned potential PET-OMat, first guess at the structure, which DFT may not use (4 atoms): 11 s on 4 vCPUs (Intel Xeon).", "The learned potential PET-OMat, screening and relaxations of candidate slabs, 3 runs (at most 112 atoms): from 20 s (1 face) to 49 s (8 faces) on 16 vCPUs, summing to 91 s.", "r²SCAN relaxation in a fixed cell (28 atoms, 54 k-points, cell with vacuum, 5 steps): 97 s on 4 vCPUs (Intel Xeon 6975P-C).", "r²SCAN relaxation in a fixed cell, 5 runs (cell with vacuum): from 12 s (16 atoms, 81 k-points, 4 steps) to 84 s (32 atoms, 45 k-points, 7 steps) on 16 vCPUs (Intel Xeon), summing to 4.5 min.", "r²SCAN single point, 7 runs: from 36 s (4 atoms, 3,510 k-points) to 6.6 min (32 atoms, 104 k-points, cell with vacuum) on 4 vCPUs, summing to 13 min.", "r²SCAN single point, 4 runs (cell with vacuum): from 26 s (16 atoms, 169 k-points) to 57 s (32 atoms, 104 k-points) on 16 vCPUs, summing to 2.9 min.", "Together these used 3.3 vCPU-hours.", "These runs were for 6 cuts of its faces together."]}}